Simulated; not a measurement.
{"material": "amorphous SiO₂/largely crystalline HfO₂ with an oxide layer of 75% Ga and 25% Ti", "family": "dipole layers between amorphous silica and largely crystalline hafnia", "design": {"dopant": "Ga", "codopant": "Ti", "share": 25}, "added_cations_1e14_per_cm2": {"Ga": 5.44, "Ti": 1.81}, "method": "Learned potentials made this structure. NEP89 quenched the two films, and PET-MAD relaxed them, and then, with every mass set to 25 u, melted the middle of the stack at 5000 K, held it at 3200 K for 4.5 ps, cooled it to 1400 K in 9 ps and then to 100 K, and relaxed it. r²SCAN at 500 eV (PAW, Γ point, dipole correction) then relaxed it for up to 12 steps, towards 0.12 eV/Å. Atoms tagged 0 stayed where the potentials put them, and those tagged 2 moved as one body. The undoped stacks' and crystalline oxides' values were calculated beforehand in the DFT code, with the same PAW files. A threshold shift is the vacuum step of a blank, which is the same stack with a layer of HfO₂, less this stack's.", "check_against_measurements": "This method missed its check: for six elements, differences between mean shifts were 0.32 V off, where 0.25 was allowed and predicting no change gives 0.44. That supports a large change's direction, and not its size. The other quantities are unchecked. No measured shift was compared for Ga. Measured with Ti alone, in other stacks: about +0.25 V for 1 nm of its oxide (Maeng et al., Applied Physics Letters 96, 082905, 2010).", "limits": "There is no silicon channel, gate metal or fixed charge, and the layer was put at the interface by hand. The potentials have no explicit long-range electrostatics. PET-MAD's energies favour large dipoles more than r²SCAN's do, so it probably exaggerates differences between layers. The slab's free faces can set its gap. The melt's height is fixed by an assumed volume for each oxide, which the added thickness mostly repeats.", "note": "This is one small glass. Its step scatters from glass to glass by 0.6 to 1.2 V, depending on the layer, so only the mean of many is a prediction. A state's shares are as the DFT code divides it among the atoms, and another division would give other shares.", "zero_of_the_shifts": "The blank only adds HfO₂ to HfO₂, which should shift nothing, yet its vacuum step lies 0.26 ± 0.05 V from that of the stack with no layer, for an unknown cause. So the zero of these shifts is unsure by about that much, and those from the blank were mostly more negative than the measured ones.", "threshold_shift_of_all_cells_V": {"mean": 0.077, "standard_error": 0.066, "cells": 128, "mean_from_the_stack_with_no_layer": 0.342}, "r2SCAN": {"vacuum_step_hafnia_less_silica_eV": -0.967, "slab_gap_eV": 3.855, "highest_filled_state_shares": {"O": 0.95, "Si": 0.0, "Hf": 0.02, "Ga": 0.03, "Ti": 0.0}, "lowest_empty_state_shares": {"O": 0.23, "Si": 0.0, "Hf": 0.04, "Ga": 0.04, "Ti": 0.69}, "threshold_shift_V": -0.323, "largest_force_left_eV_per_angstrom": 0.109, "dopants": {"Ga": {"effective_coordination_number": 4.06, "oxygen_bond_angstrom": 1.87, "share_of_its_oxygens_on_Si": 0.05, "share_of_its_oxygens_on_Hf": 0.76}, "Ti": {"effective_coordination_number": 4.13, "oxygen_bond_angstrom": 1.866, "share_of_its_oxygens_on_Si": 0.0, "share_of_its_oxygens_on_Hf": 0.78}}, "Si_O_Si_bridges": 47, "oxygens_on_one_Si": 2, "O_O_bonds": 0}, "structure_from_the_learned_potentials": {"cell_angstrom": [10.5, 10.5, 29.0], "elements": "O O O Si O Si Si Si Si O O O Si O O Si O O Si O Si O O Si O Si O Si O Si O O O O O Si O O Si O Si O O O O O O Si O O O O O O O Si O Si Si Si Si O Si O O O O O Si O O O O Hf O Hf Hf O O O O O O O O O Hf Hf O O O Hf O Hf O O O O Hf O Hf O O O Hf O Hf Hf O O O O Hf Hf Hf O Hf Hf O Hf O O O Hf Hf Hf O O O Hf O Hf O O O O O O O O Hf O O O O O Ga O Ga Ga O Ga O O O O Ti Ga Ti O O Ga O O O", "tags": "101001111001011111000011000010001111110101010010000100011110101101010100221221221222211121211122222122112111212212211112111122121221112121111222111111111111111111111", "positions_angstrom": [[2.086, 4.632, 10.617], [8.64, 5.703, 7.743], [2.126, 9.752, 9.416], [5.654, 4.928, 6.934], [6.681, 10.021, 9.043], [6.079, 0.994, 9.292], [1.312, 4.45, 12.011], [2.474, 7.07, 12.502], [1.176, 4.56, 9.287], [6.353, 4.644, 8.38], [8.553, 8.902, 7.625], [1.084, 2.894, 12.376], [1.719, 0.686, 8.724], [8.24, 0.616, 12.197], [7.915, 6.44, 12.591], [9.442, 10.214, 11.57], [4.746, 0.907, 10.202], [0.41, 0.348, 11.948], [2.967, 1.622, 6.155], [2.766, 3.223, 5.844], [8.082, 9.222, 9.122], [2.188, 3.916, 8.213], [7.982, 7.833, 10.005], [1.517, 1.506, 11.614], [8.873, 7.211, 5.596], [7.969, 4.474, 8.59], [9.904, 9.843, 5.584], [2.728, 4.519, 6.798], [10.295, 5.061, 11.988], [0.227, 0.651, 6.125], [0.451, 7.987, 6.966], [4.494, 1.259, 5.662], [8.457, 3.132, 11.982], [9.194, 10.13, 9.946], [8.119, 4.834, 10.15], [2.802, 8.29, 9.653], [1.502, 1.665, 9.994], [6.449, 8.387, 11.926], [8.563, 2.838, 6.202], [3.051, 1.389, 12.118], [8.208, 5.837, 6.172], [7.161, 1.898, 10.102], [2.876, 1.287, 7.749], [5.877, 1.836, 12.357], [8.455, 3.114, 7.816], [5.592, 3.574, 6.068], [2.34, 5.362, 12.924], [9.53, 8.482, 6.412], [0.432, 0.506, 7.741], [6.58, 5.996, 6.125], [1.726, 0.815, 5.463], [2.068, 7.505, 10.953], [4.114, 5.325, 7.059], [0.811, 6.047, 8.752], [7.326, 1.817, 5.787], [7.92, 7.754, 11.657], [4.582, 9.957, 12.425], [4.579, 0.949, 11.821], [4.877, 8.515, 11.765], [1.43, 6.865, 7.5], [7.403, 1.905, 11.715], [1.761, 5.754, 6.349], [9.277, 4.188, 11.049], [10.324, 3.769, 9.798], [8.563, 4.352, 5.517], [4.059, 7.392, 12.625], [5.712, 1.647, 7.901], [4.332, 8.425, 10.214], [5.797, 2.002, 6.33], [9.159, 8.724, 12.15], [2.737, 7.598, 8.13], [9.898, 2.016, 5.821], [8.199, 3.159, 21.724], [9.673, 10.158, 23.108], [8.865, 10.319, 18.044], [9.674, 3.158, 23.108], [1.835, 8.408, 22.005], [9.198, 7.404, 15.067], [0.469, 4.906, 23.476], [2.948, 6.658, 21.72], [4.221, 2.89, 17.501], [5.67, 6.66, 21.527], [8.528, 1.409, 23.537], [3.276, 4.908, 23.535], [8.197, 6.661, 21.724], [8.744, 6.959, 17.994], [0.176, 3.446, 19.384], [2.777, 8.444, 18.141], [0.468, 8.408, 23.479], [5.701, 5.527, 14.897], [5.668, 10.158, 21.527], [5.343, 10.066, 19.429], [6.813, 1.216, 19.838], [5.31, 6.583, 19.474], [0.422, 3.157, 21.52], [5.717, 1.407, 23.484], [2.951, 3.158, 21.72], [8.528, 8.41, 23.537], [4.422, 3.157, 23.11], [4.319, 1.46, 19.679], [7.086, 1.409, 22.012], [3.275, 1.409, 23.534], [9.473, 5.112, 19.648], [0.613, 9.492, 15.43], [7.087, 4.909, 22.01], [6.761, 8.291, 19.85], [2.947, 4.706, 18.104], [0.002, 10.334, 19.465], [0.419, 10.157, 21.521], [1.056, 7.279, 17.474], [0.42, 6.658, 21.522], [8.529, 4.91, 23.536], [7.584, 6.389, 14.596], [7.084, 8.409, 22.014], [1.838, 4.906, 22.005], [4.323, 4.622, 19.539], [0.016, 6.887, 19.321], [2.749, 1.381, 18.344], [6.807, 4.924, 19.816], [4.419, 10.157, 23.111], [1.653, 3.137, 17.992], [5.196, 0.597, 15.436], [1.533, 8.436, 19.815], [5.597, 3.033, 19.37], [1.836, 1.408, 22.004], [9.673, 6.658, 23.108], [7.126, 2.984, 17.987], [5.717, 4.907, 23.481], [3.96, 8.23, 16.293], [4.42, 6.656, 23.111], [5.672, 3.157, 21.526], [0.546, 7.598, 15.414], [4.242, 8.396, 19.702], [1.226, 10.416, 17.87], [3.275, 8.408, 23.533], [1.565, 5.101, 19.664], [0.468, 1.409, 23.476], [2.526, 1.27, 16.172], [9.574, 1.719, 19.514], [1.537, 1.391, 19.947], [8.048, 5.025, 18.04], [2.947, 10.158, 21.721], [8.197, 10.159, 21.724], [5.716, 8.408, 23.486], [9.663, 3.807, 17.649], [9.502, 8.571, 19.744], [8.081, 1.451, 18.452], [6.13, 6.112, 17.609], [5.446, 9.398, 16.088], [2.476, 4.538, 14.77], [0.74, 4.891, 15.182], [0.719, 0.645, 16.049], [6.341, 7.876, 15.393], [10.111, 1.959, 15.574], [1.564, 7.606, 13.67], [3.563, 3.127, 14.446], [4.102, 1.999, 15.723], [9.913, 3.751, 15.807], [4.981, 6.522, 16.143], [8.325, 4.861, 15.777], [3.318, 5.384, 16.16], [8.001, 8.646, 18.439], [6.393, 9.577, 17.712], [3.836, 10.192, 18.006], [3.632, 6.613, 18.264]]}, "structure_after_r2SCAN": {"cell_angstrom": [10.5, 10.5, 29.0], "elements": "O O O Si O Si Si Si Si O O O Si O O Si O O Si O Si O O Si O Si O Si O Si O O O O O Si O O Si O Si O O O O O O Si O O O O O O O Si O Si Si Si Si O Si O O O O O Si O O O O Hf O Hf Hf O O O O O O O O O Hf Hf O O O Hf O Hf O O O O Hf O Hf O O O Hf O Hf Hf O O O O Hf Hf Hf O Hf Hf O Hf O O O Hf Hf Hf O O O Hf O Hf O O O O O O O O Hf O O O O O Ga O Ga Ga O Ga O O O O Ti Ga Ti O O Ga O O O", "tags": "101001111001011111000011000010001111110101010010000100011110101101010100221221221222211121211122222122112111212212211112111122121221112121111222111111111111111111111", "positions_angstrom": [[2.104, 4.667, 10.605], [8.64, 5.703, 7.743], [2.13, 9.767, 9.4], [5.654, 4.928, 6.934], [6.681, 10.021, 9.043], [6.082, 0.999, 9.294], [1.331, 4.528, 12.001], [2.499, 7.202, 12.446], [1.185, 4.565, 9.288], [6.353, 4.644, 8.38], [8.553, 8.902, 7.625], [1.145, 2.969, 12.374], [1.719, 0.686, 8.724], [8.219, 0.645, 12.175], [8.009, 6.538, 12.599], [9.442, 10.285, 11.534], [4.749, 0.931, 10.202], [0.394, 0.439, 11.922], [2.967, 1.622, 6.155], [2.766, 3.223, 5.844], [8.082, 9.222, 9.122], [2.188, 3.916, 8.213], [8.032, 7.824, 9.975], [1.535, 1.57, 11.607], [8.873, 7.211, 5.596], [7.969, 4.474, 8.59], [9.904, 9.843, 5.584], [2.728, 4.519, 6.798], [10.3, 5.098, 11.966], [0.227, 0.651, 6.125], [0.451, 7.987, 6.966], [4.494, 1.259, 5.662], [8.468, 3.155, 11.972], [9.183, 10.172, 9.916], [8.131, 4.844, 10.144], [2.832, 8.324, 9.62], [1.53, 1.689, 9.984], [6.496, 8.428, 11.862], [8.563, 2.838, 6.202], [3.058, 1.406, 12.134], [8.208, 5.837, 6.172], [7.162, 1.92, 10.089], [2.876, 1.287, 7.749], [5.875, 1.902, 12.34], [8.455, 3.114, 7.816], [5.592, 3.574, 6.068], [2.292, 5.543, 12.871], [9.53, 8.482, 6.412], [0.432, 0.506, 7.741], [6.58, 5.996, 6.125], [1.726, 0.815, 5.463], [2.078, 7.566, 10.9], [4.114, 5.325, 7.059], [0.811, 6.047, 8.752], [7.326, 1.817, 5.787], [7.976, 7.806, 11.617], [4.638, 9.996, 12.408], [4.59, 0.993, 11.819], [4.921, 8.565, 11.716], [1.43, 6.865, 7.5], [7.398, 1.946, 11.703], [1.761, 5.754, 6.349], [9.292, 4.204, 11.042], [10.336, 3.77, 9.8], [8.563, 4.352, 5.517], [4.099, 7.44, 12.557], [5.712, 1.647, 7.901], [4.362, 8.483, 10.169], [5.797, 2.002, 6.33], [9.201, 8.788, 12.102], [2.737, 7.598, 8.13], [9.898, 2.016, 5.821], [8.319, 3.748, 21.59], [9.793, 10.747, 22.975], [8.976, 10.92, 17.932], [9.795, 3.747, 22.975], [1.956, 8.997, 21.872], [9.296, 7.872, 14.991], [0.589, 5.495, 23.343], [3.069, 7.247, 21.587], [4.331, 3.446, 17.376], [5.79, 7.249, 21.393], [8.648, 1.998, 23.404], [3.396, 5.497, 23.401], [8.317, 7.25, 21.591], [8.873, 7.519, 17.87], [0.313, 3.985, 19.272], [2.918, 9.018, 18.012], [0.588, 8.998, 23.346], [5.814, 5.978, 14.88], [5.789, 10.747, 21.394], [5.475, 10.644, 19.286], [6.93, 1.79, 19.699], [5.446, 7.167, 19.344], [0.542, 3.746, 21.387], [5.837, 1.997, 23.35], [3.071, 3.747, 21.587], [8.648, 8.999, 23.404], [4.543, 3.746, 22.977], [4.425, 2.038, 19.56], [7.206, 1.998, 21.879], [3.395, 1.998, 23.4], [9.624, 5.672, 19.495], [0.825, 9.941, 15.287], [7.208, 5.498, 21.877], [6.894, 8.885, 19.719], [3.054, 5.297, 17.996], [0.113, 10.907, 19.343], [0.54, 10.746, 21.388], [1.197, 7.792, 17.366], [0.54, 7.248, 21.388], [8.649, 5.5, 23.403], [7.695, 6.807, 14.569], [7.204, 8.999, 21.88], [1.958, 5.496, 21.872], [4.448, 5.209, 19.41], [0.143, 7.463, 19.206], [2.869, 1.955, 18.212], [6.937, 5.515, 19.695], [4.54, 10.747, 22.978], [1.771, 3.716, 17.868], [5.311, 1.11, 15.286], [1.66, 9.015, 19.68], [5.686, 3.605, 19.241], [1.957, 1.998, 21.871], [9.793, 7.248, 22.975], [7.202, 3.559, 17.874], [5.837, 5.497, 23.348], [4.064, 8.794, 16.164], [4.54, 7.246, 22.978], [5.792, 3.746, 21.393], [0.65, 8.049, 15.328], [4.37, 8.978, 19.561], [1.342, 10.965, 17.734], [3.395, 8.997, 23.399], [1.692, 5.676, 19.554], [0.588, 1.998, 23.343], [2.63, 1.836, 16.04], [9.679, 2.276, 19.472], [1.652, 1.966, 19.805], [8.174, 5.573, 17.952], [3.068, 10.748, 21.588], [8.317, 10.748, 21.591], [5.836, 8.997, 23.352], [9.699, 4.189, 17.586], [9.623, 9.148, 19.602], [8.224, 2.068, 18.342], [6.278, 6.69, 17.495], [5.571, 9.913, 15.93], [2.547, 4.952, 14.749], [0.821, 5.303, 15.183], [0.851, 1.1, 15.924], [6.418, 8.36, 15.244], [10.22, 2.395, 15.449], [1.667, 7.869, 13.604], [3.708, 3.627, 14.322], [4.24, 2.52, 15.614], [9.993, 4.165, 15.759], [5.083, 7.062, 16.043], [8.434, 5.315, 15.732], [3.379, 5.939, 16.034], [8.128, 9.223, 18.292], [6.505, 10.092, 17.556], [3.964, 10.775, 17.876], [3.789, 7.185, 18.116]]}, "run_times": ["melt and quench of 2 cells with the learned potential PET-MAD, 64 runs (165 atoms): 2,139 to 5,651 s each on 4 vCPUs (AMD EPYC, Intel Xeon).", "r²SCAN relaxation, 128 runs (165 atoms): 107 to 778 s each on 16 vCPUs (AMD EPYC, Intel Xeon).", "HSE06 single point, 4 runs (165 atoms): 545 to 797 s each on 16 vCPUs (AMD EPYC)."]}